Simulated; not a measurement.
{"formula": "SrLa3Co2Ti2O12", "space_group": "C222", "property": "orbital make-up of the electronic states", "method": {"name": "r²SCAN+U (U = 2.3 eV on Co and 1.4 eV on Ti), with Löwdin's projections of the states", "program": "our DFT code", "known_error": "In our tests on eleven compounds of Cr to Ni, VASP's U, which acts on other orbitals than our DFT code's, gave the d states 1 to 9 points more of the valence edge, in one made the lowest empty state another band's, and moved the d states' centre up by up to 0.4 eV and the anion's p down by up to 0.6 in the five where those were compared, while another choice of orbitals often changes a share by 10 to 60% of itself."}, "notes": ["Our DFT code projects the states on free atoms' orbitals, made orthogonal by Löwdin's method, and our own script averages over energy, so counts and shares are approximate.", "A shell's centre is the mean energy of the middle 80% of its filled states, over all its element's atoms, and its marks are the means around their 10% and 90% points. Its count includes its share of the bonds, so a formally empty shell has one too.", "What a shell has below the lowest energy that is counted, as in the 2s bands of N, O and F, is left out, so its count can be short.", "Energies are from the Fermi level, and states are counted down to −12 eV. A shell may have gaps between its marks, so its centre is a mean and needn't be a level. Weight in a distant band can pull a mark far out, and the centre too.", "The U lowers the filled states of the shell that it acts on and raises the empty ones, so these figures depend on its size.", "Densities of states are of both spins, and are converged to about 5%, except beside narrow peaks and in dips. Those at the Fermi level are averaged over about 0.1 eV, so beside a steep edge they take in its tail.", "The rest of the states lies in shells that aren't named, such as most elements' outer s, or in no orbital, as between the atoms. Most metals' empty p shells aren't projected on, so their neighbours' counts and shares take in part of that weight.", "The empty d shell of Sr is projected on for the shares, and not for the counts.", "The d shells of Sr and La are wide enough to take in part of the neighbours' states, so their weight in the filled states and at the Fermi level can be too high.", "The f shell of La is empty in the free atom, so its count is mixed in from other states, and its weight in the filled states and at the Fermi level depends much on the projection.", "The remaining notes are on the crystal's structure and ground state.", "r²SCAN+U can choose the wrong magnetic order, or give one to a crystal that really has none.", "With a U, an order of the d orbitals can distort a crystal far more than it really does."], "caution": "The crystal's structure or ground state is in some doubt; see the notes after the results.", "values": {"filled_shells": {"La 5d": {"electrons_per_atom": 1.1, "centre_eV": -3.84, "lower_mark_eV": -5.5, "upper_mark_eV": -2.1}, "La 4f": {"electrons_per_atom": 0.2, "centre_eV": -2.69, "lower_mark_eV": -4.7, "upper_mark_eV": -1.5}, "Co 3d": {"electrons_per_atom": 6.9, "centre_eV": -4.22, "lower_mark_eV": -6.5, "upper_mark_eV": -0.9}, "Ti 3d": {"electrons_per_atom": 1.9, "centre_eV": -4.19, "lower_mark_eV": -5.7, "upper_mark_eV": -2.2}, "O 2p": {"electrons_per_atom": 5.0, "centre_eV": -3.26, "lower_mark_eV": -5.3, "upper_mark_eV": -1.5}}, "states_at_the_fermi_level_per_eV_per_atom": 0.25, "mean_states_per_eV_per_atom_in_ranges_from_the_fermi_level": {"−1.5 to 0 eV": 0.25, "−0.3 to 0 eV": 0.15, "0 to 0.3 eV": 0.17, "0 to 1.5 eV": 0.033}, "shares_at_the_fermi_level_percent": {"Co 3d": 72, "O 2p": 24, "Ti 3d": 1, "La 5d": 1, "La 4f": 1, "the rest": 1}, "states_at_the_fermi_level_per_eV_per_atom_of_its_element": {"Sr 4d": 0.009, "La 5d": 0.017, "La 4f": 0.01, "Co 3d": 1.79, "Ti 3d": 0.031, "O 2p": 0.099}}, "structure": {"cell": {"a": 7.76, "b": 7.782, "c": 7.985}, "sites": [["Sr", "2a", 0, 0, 0], ["La", "2b", 0, 0.5, 0], ["La", "2c", 0.5, 0, 0.5], ["La", "2d", 0, 0, 0.5], ["Co", "4k", 0.25, 0.25, 0.2494], ["Ti", "4k", 0.25, 0.25, 0.7527], ["O", "4k", 0.25, 0.25, 0.5052], ["O", "4k", 0.25, 0.25, 0.9937], ["O", "8l", 0.0039, 0.2046, 0.7426], ["O", "8l", 0.1984, 0.4954, 0.7488]], "relaxed_in": "r²SCAN+U (U = 2.3 eV on Co and 1.4 eV on Ti)", "starting_structure": "a calculated one from the Materials Project"}, "ground_state": {"method": "r²SCAN+U", "program": "our DFT code", "energy_above_hull_meV_per_atom": 44, "magnetic_order": "antiferromagnetic", "kind_of_order_is_decided_in_this_method": false}, "notes_on_the_results": {"notes": ["Within 1.5 eV of the Fermi level the density of states, per eV and atom and averaged over about 0.1 eV, is highest (0.55) at −1.05 eV. It stays above half of that from −1.33 to −0.78 eV. Unaveraged, it is under 0.002, as in a gap or a very light band, from about +0.23 to +1.68 eV.", "The remaining notes are on the crystal's structure and ground state.", "The crystal's relaxation began in space group P-4m2 with 20 atoms in the primitive cell, and didn't keep that symmetry.", "The electrons with a U may settle in several states, and this is the lowest that a search found in this cell.", "The ground state's Fermi level lies about 0.2 eV below a gap of about 1.5 eV, with 2 holes between them for every 40 atoms. A functional without exact exchange, or a high symmetry, can spread out a carrier that the real crystal traps.", "The crystal comes out as a metal with its U, which suits insulators: a U favours moments, and an order of charges or orbitals that would open a gap can be missed."]}, "run_times": {"this_property": ["Our DFT code, r²SCAN+U single point with density of states, 2 runs (40 atoms, 147 k-points, 720-point k-mesh for the density of states, spin-polarised): 6.4 to 7.4 min each on 16 vCPUs (AMD EPYC).", "Of these, the runs added for the analysis of the shells (methods run: r²SCAN+U) used 1.7 vCPU-hours.", "Of these, the runs added for the analysis of the Fermi level (methods run: r²SCAN+U) used 2.0 vCPU-hours.", "A calculation may also rest on runs that weren't added for it."]}}